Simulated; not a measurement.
{"formula": "BaCaSiS4", "space_group": "P2_1/m", "property": "large polarons", "method": {"name": "r²SCAN+rVV10, by Fröhlich's model and Feynman's solution of it, from the band masses, the Born charges and the vibrations at Γ, with the response to a field in r²SCAN", "program": "dft", "known_error": "In our tests on six simple semiconductors and halides, the electrons' coupling lay within 20% of the value that follows from measurements in five (listed by Devreese, arXiv:cond-mat/0004497) and was half of it in CuCl (whose measured phonon we took from memory), and holes, edges of d or f bands and compounds of Pb, Bi or Po weren't tested."}, "notes": ["The remaining notes are on the crystal's structure and ground state.", "The gap in r²SCAN+rVV10 is typically 20 to 30% too narrow, by our tests."], "caution": "Some of these results are doubtful; see the notes after them.", "values": {"electron_frohlich_coupling": null, "electron_polaron_binding_meV": null, "electron_polaron_mass_m_e": null, "hole_frohlich_coupling": null, "hole_polaron_binding_meV": null, "hole_polaron_mass_m_e": null, "mean_longitudinal_polar_phonon_meV": null}, "structure": {"cell": {"a": 6.485, "b": 6.642, "c": 8.358, "beta": 108.11}, "sites": [["Ba", "2e", 0.2291, 0.25, 0.43], ["Ca", "2e", 0.2722, 0.25, 0.9484], ["Si", "2e", 0.7169, 0.25, 0.8149], ["S", "2e", 0.9057, 0.25, 0.6468], ["S", "2e", 0.909, 0.25, 0.0683], ["S", "4f", 0.4973, 0.5001, 0.2345]], "relaxed_in": "r²SCAN+rVV10", "starting_structure": "a calculated one from the Alexandria database"}, "ground_state": {"method": "r²SCAN+rVV10", "program": "dft", "energy_above_hull_meV_per_atom": 0, "magnetic_order": "none"}, "notes_on_the_results": {"notes": ["A vibration at Γ is imaginary, at 58i cm⁻¹, so the crystal would distort. That vibration's kinetic energy is 69% S and 29% Ca. The model can't be solved with that vibration. ε∞, which doesn't depend on the vibrations, is 4.57."]}, "run_times": {"this_property": ["r²SCAN+rVV10 finite-difference Γ-point phonons with their ground state (14 atoms, 30 k-points): 61 s on 16 vCPUs (AMD EPYC).", "r²SCAN DFPT permittivity and Born charges with their ground state (14 atoms, 30 k-points, further k-points of its own for the field's response): 29 s on 16 vCPUs (AMD EPYC).", "r²SCAN+rVV10 single point with band energies, 2 runs (14 atoms, 30 k-points, bands at 105 k-points): 11 to 14 s each on 16 vCPUs (AMD EPYC).", "r²SCAN+rVV10 single point with band energies, 3 runs (14 atoms, 30 k-points): from 9 s (bands at 6 k-points) to 12 s (bands at 10 k-points) on 4 vCPUs (AMD EPYC), summing to 32 s.", "Together these used 33 vCPU-minutes."]}}